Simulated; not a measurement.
{"formula": "CuAuAl2Se4", "space_group": "I-42m", "property": "Bader charges", "method": {"name": "r²SCAN, with Bader's analysis of the density", "program": "our DFT code", "known_error": "In our tests on over 100 crystals, our DFT code's and VASP's mean charges of an element differed by 0.01 e in the median, and by about 0.3 e at most, in perchlorates, where our DFT code's match a calculation with all the electrons."}, "notes": ["A Bader charge is not an oxidation state: in a salt it's usually smaller, and in an alloy it also counts how the atoms share the space.", "Our own script averages the atoms' charges, and gives any maximum of the density on a bond between two like atoms of a non-metal or metalloid to those atoms.", "The values leave out spin–orbit coupling.", "The remaining notes are on the crystal's structure and ground state.", "r²SCAN puts Cu's and Ag's filled d levels too high, so such a compound's gap is typically 0.6 to 1.1 eV too narrow, and can close."], "structure": {"cell": {"a": 5.612, "c": 11.615}, "sites": [["Cu", "2a", 0, 0, 0], ["Au", "2b", 0, 0, 0.5], ["Al", "4d", 0, 0.5, 0.25], ["Se", "8i", 0.2354, 0.2354, 0.1308]], "relaxed_in": "r²SCAN", "starting_structure": "a calculated one from the Alexandria database"}, "values": {"mean_charges_e": {"Cu": 0.43, "Au": 0.01, "Al": 2.2, "Se": -1.21}, "mean_basin_volumes_Å3": {"Cu": 15.1, "Au": 26.3, "Al": 6.7, "Se": 32.0}}, "ground_state": {"method": "r²SCAN", "program": "our DFT code", "energy_above_hull_meV_per_atom": 83, "magnetic_order": "none"}, "run_times": {"this_property": ["Our DFT code, r²SCAN single point with Bader charges (8 atoms, 200 k-points): 22 s on 4 vCPUs (AMD EPYC)."]}}